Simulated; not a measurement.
{"material": "amorphous Hf₀.₇Ga₀.₃O₁.₈₅ on In₂AsP", "family": "amorphous insulators on silicon, germanium and other cubic channels", "design": {"channel": "In2AsP", "host": "Hf", "guest": "Ga", "share": 0.3, "nitrogen": 0}, "what": "one periodic stack of amorphous Hf₀.₇Ga₀.₃O₁.₈₅ and In₂AsP(001), with two interfaces", "formula": "Ga16Hf37In48As20O110P20", "method": "A stack is periodic, with two abrupt interfaces on In₂AsP(001), and has no native oxide, interlayer, hydrogen or fixed charge. Both of the channel's faces end in In. The insulator has just enough extra anions to take the electrons of the faces' cut bonds. The channel is an unstrained, ordered cell of eight atoms, and not a random alloy. The insulator was melted and quenched between the faces by the learned potential PET-MAD, with every mass set to 25 u, under restraints that keep the channel whole, its back bonds free of anions, the anions apart and the film unpolarised. Then r²SCAN relaxed it for up to about eight steps at one k-point, with the channel's inner planes held, and lined up the two sides by the potentials at their atoms. The insulator's edges are medians over 6 cells of the glass alone, which PET-MAD quenched and r²SCAN relaxed. They are from PBE0 with 1/ε∞ of exact exchange, in one snapshot of PET-MAD's zero-point and 300 K vibrations. The channel's edges are HSE06's at r²SCAN's lattice, with the valence edge raised as spin–orbit coupling raises r²SCAN's. The code is our DFT code, but for the channel's lattice and spin–orbit shift and the glass's ε∞, which are VASP's.", "check_against_measurements": {"summary": "This method failed its check, against internal photoemission from one group on 12 channels and photoemission from seven groups on silicon. Between channels, a change in the insulator's conduction edge over the channel's valence edge was 0.68 eV off (root mean square), where 0.5 was allowed and predicting no change gives 0.70. A change of insulator was 0.69 eV off for electrons, against 0.64, and 0.87 for holes, against 0.92. Without silica, both were about twice as far off as predicting no change. Against internal photoemission, the conduction edges of insulators other than silica lay 0.5 eV too low on silicon, on average, and 0.5 eV too high on germanium. Barriers for holes were 0.7 eV too high on average, and Al₂O₃'s and HfO₂'s on silicon 0.9 to 2.3 eV too high. Nine of the alloy channels weren't compared, SiGe among them. The channel's gap, which the barrier for electrons subtracts, is unchecked, as are the density, the permittivity and the bonds.", "properties": {}}, "caveats": ["The potential feels no long-range field, and it sets where the ions near the interface end up, and so the interface's dipole. Melting eight pairs again in r²SCAN moved their mean barriers by up to 0.7 eV, and the standard errors leave that out.", "A stack has a gap if r²SCAN gives it over 0.3 eV at its one k-point. The others are averaged in, and the mean is unsound if they are the majority.", "By our own rule, a cell is partly crystallised if its cations' strongest Bragg peak is over half a perfect crystal's. Glassy ones have 0.15 to 0.4 of it, and some lie between.", "The hybrid's gaps of these glasses can miss those of real films by about 2 eV either way. Silica's is 9.9 eV against a measured 8.9 (Afanas'ev and Stesmans, 2000)."], "this_stack": {"electron_barrier_ev": 2.653, "hole_barrier_ev": 2.572, "r2scan_gap_at_one_k_point_ev": 1.334}, "mean_of_all_stacks": {"electron_barrier_ev": 2.627, "hole_barrier_ev": 2.598, "percent_with_a_gap": 100.0}, "partly_crystallised": false, "strongest_bragg_peak_of_the_cations": 0.255, "mean_atom_of_the_channel_faces": {"bonds_to_insulator_anions": 2.312, "bonds_to_insulator_cations": 0.188, "bonds_along_the_face": 0.0, "share_with_under_four_bonds": 0.0}, "largest_force_left_ev_angstrom": 0.099, "quench_ps": 13.8, "structure_from_learned_potential": {"lattice_angstrom": [[12.012, 0.0, 0.0], [0.0, 12.012, 0.0], [0.0, 0.0, 32.028]], "sites_fractional": [["In", 0.999, 0.9942, 0.4613], ["In", 0.2414, 0.253, 0.4791], ["In", 0.0265, 0.5191, 0.4636], ["In", 0.2483, 0.746, 0.4666], ["In", 0.4838, 0.9945, 0.4779], ["In", 0.73, 0.242, 0.4793], ["In", 0.4941, 0.4584, 0.4584], ["In", 0.758, 0.7774, 0.4803], ["P", 0.1313, 0.371, 0.4226], ["As", 0.3689, 0.1255, 0.4266], ["P", 0.1219, 0.8642, 0.4188], ["As", 0.3836, 0.6208, 0.423], ["P", 0.6372, 0.3559, 0.4186], ["As", 0.8674, 0.1349, 0.4256], ["P", 0.6204, 0.877, 0.4299], ["As", 0.8675, 0.6327, 0.4281], ["In", 0.0038, 0.25, 0.3764], ["In", 0.247, 0.9997, 0.3767], ["In", 0.9966, 0.7438, 0.3744], ["In", 0.2473, 0.4993, 0.3751], ["In", 0.4987, 0.2401, 0.3754], ["In", 0.7425, 0.0016, 0.3785], ["In", 0.5095, 0.7531, 0.3768], ["In", 0.7485, 0.5011, 0.3762], ["P", 0.125, 0.125, 0.3282], ["As", 0.375, 0.375, 0.3282], ["P", 0.125, 0.625, 0.3282], ["As", 0.375, 0.875, 0.3282], ["P", 0.625, 0.125, 0.3282], ["As", 0.875, 0.375, 0.3282], ["P", 0.625, 0.625, 0.3282], ["As", 0.875, 0.875, 0.3282], ["In", 0.004, 0.0, 0.2813], ["In", 0.246, 0.25, 0.2813], ["In", 0.004, 0.5, 0.2813], ["In", 0.246, 0.75, 0.2813], ["In", 0.504, 0.0, 0.2813], ["In", 0.746, 0.25, 0.2813], ["In", 0.504, 0.5, 0.2813], ["In", 0.746, 0.75, 0.2813], ["P", 0.125, 0.375, 0.2344], ["As", 0.375, 0.125, 0.2344], ["P", 0.125, 0.875, 0.2344], ["As", 0.375, 0.625, 0.2344], ["P", 0.625, 0.375, 0.2344], ["As", 0.875, 0.125, 0.2344], ["P", 0.625, 0.875, 0.2344], ["As", 0.875, 0.625, 0.2344], ["In", 0.004, 0.25, 0.1875], ["In", 0.246, 0.0, 0.1875], ["In", 0.004, 0.75, 0.1875], ["In", 0.246, 0.5, 0.1875], ["In", 0.504, 0.25, 0.1875], ["In", 0.746, 0.0, 0.1875], ["In", 0.504, 0.75, 0.1875], ["In", 0.746, 0.5, 0.1875], ["P", 0.125, 0.125, 0.1406], ["As", 0.375, 0.375, 0.1406], ["P", 0.125, 0.625, 0.1406], ["As", 0.375, 0.875, 0.1406], ["P", 0.625, 0.125, 0.1406], ["As", 0.875, 0.375, 0.1406], ["P", 0.625, 0.625, 0.1406], ["As", 0.875, 0.875, 0.1406], ["In", 0.0065, 0.0003, 0.0947], ["In", 0.2459, 0.2518, 0.0921], ["In", 0.0128, 0.4927, 0.0937], ["In", 0.2528, 0.7469, 0.0925], ["In", 0.5026, 0.0007, 0.093], ["In", 0.7458, 0.2503, 0.0958], ["In", 0.4931, 0.5101, 0.0931], ["In", 0.7498, 0.7457, 0.0968], ["P", 0.1304, 0.3772, 0.0427], ["As", 0.3897, 0.1386, 0.0433], ["P", 0.131, 0.8772, 0.047], ["As", 0.3829, 0.6401, 0.0393], ["P", 0.6165, 0.3727, 0.053], ["As", 0.8856, 0.1371, 0.05], ["P", 0.6284, 0.8652, 0.0515], ["As", 0.8754, 0.6182, 0.0498], ["In", 0.9856, 0.2715, 0.9962], ["In", 0.2335, 0.0301, 0.0065], ["In", 0.9972, 0.7516, 0.0072], ["In", 0.2701, 0.4903, 0.9958], ["In", 0.5504, 0.2401, 0.9956], ["In", 0.7638, 0.9906, 0.0148], ["In", 0.5476, 0.7476, 0.9913], ["In", 0.7277, 0.5032, 0.0086], ["O", 0.0435, 0.4401, 0.5211], ["Hf", 0.9574, 0.156, 0.6154], ["O", 0.8224, 0.8507, 0.791], ["O", 0.1804, 0.45, 0.768], ["Hf", 0.0964, 0.5596, 0.8037], ["O", 0.5592, 0.5678, 0.5879], ["Ga", 0.9213, 0.6309, 0.5867], ["O", 0.718, 0.1942, 0.9041], ["O", 0.974, 0.432, 0.6978], ["O", 0.6857, 0.6893, 0.5307], ["O", 0.5703, 0.938, 0.6173], ["O", 0.7877, 0.3091, 0.7175], ["Hf", 0.9265, 0.8788, 0.9271], ["Hf", 0.8054, 0.688, 0.6669], ["O", 0.9483, 0.7708, 0.6796], ["O", 0.8001, 0.7063, 0.7298], ["O", 0.7772, 0.6447, 0.8268], ["O", 0.3988, 0.3385, 0.5929], ["Hf", 0.7359, 0.9872, 0.8052], ["Hf", 0.6944, 0.518, 0.5518], ["O", 0.0255, 0.8, 0.8043], ["Hf", 0.254, 0.2313, 0.5817], ["Ga", 0.3512, 0.0797, 0.905], ["Ga", 0.9191, 0.3935, 0.5484], ["Hf", 0.1328, 0.7944, 0.585], ["Ga", 0.0234, 0.9082, 0.6676], ["Hf", 0.3322, 0.6505, 0.846], ["Ga", 0.2724, 0.0903, 0.6751], ["O", 0.9313, 0.4806, 0.9068], ["O", 0.22, 0.3541, 0.5426], ["O", 0.227, 0.6563, 0.7856], ["O", 0.3607, 0.5366, 0.5423], ["Hf", 0.5994, 0.5044, 0.6455], ["Hf", 0.9528, 0.792, 0.7441], ["O", 0.6138, 0.6764, 0.6569], ["O", 0.3543, 0.0408, 0.8484], ["Hf", 0.4478, 0.3566, 0.817], ["Hf", 0.6516, 0.7727, 0.5911], ["O", 0.9296, 0.1649, 0.7587], ["O", 0.3859, 0.5113, 0.8036], ["Hf", 0.846, 0.496, 0.8508], ["O", 0.3069, 0.1381, 0.5362], ["O", 0.8648, 0.5419, 0.5461], ["O", 0.7661, 0.6546, 0.6038], ["O", 0.9479, 0.3422, 0.6021], ["O", 0.4938, 0.3824, 0.8772], ["O", 0.4906, 0.1275, 0.9219], ["O", 0.1154, 0.1476, 0.9816], ["Hf", 0.8215, 0.1476, 0.7092], ["O", 0.7328, 0.9023, 0.5626], ["Ga", 0.7211, 0.6487, 0.774], ["O", 0.0163, 0.734, 0.9398], ["Ga", 0.234, 0.3077, 0.7519], ["O", 0.9664, 0.9811, 0.6219], ["Ga", 0.5031, 0.0537, 0.8335], ["O", 0.5988, 0.1746, 0.5941], ["O", 0.1292, 0.803, 0.7336], ["O", 0.613, 0.3387, 0.9446], ["O", 0.2588, 0.0058, 0.9416], ["O", 0.23, 0.1751, 0.8919], ["O", 0.852, 0.8259, 0.8791], ["O", 0.314, 0.2598, 0.8025], ["O", 0.0136, 0.0153, 0.9113], ["O", 0.1101, 0.1612, 0.5934], ["O", 0.629, 0.0003, 0.8628], ["O", 0.9615, 0.9569, 0.7229], ["Hf", 0.1034, 0.5214, 0.6524], ["O", 0.1766, 0.5525, 0.8617], ["O", 0.3547, 0.7592, 0.6402], ["Hf", 0.329, 0.3858, 0.6514], ["Hf", 0.1868, 0.5276, 0.5478], ["O", 0.7214, 0.4309, 0.6073], ["Hf", 0.6496, 0.4048, 0.7305], ["O", 0.5757, 0.8729, 0.9482], ["O", 0.0781, 0.6053, 0.5902], ["O", 0.6117, 0.5917, 0.9696], ["O", 0.1111, 0.2329, 0.7831], ["O", 0.7865, 0.3559, 0.5231], ["Hf", 0.2006, 0.145, 0.828], ["O", 0.3136, 0.8963, 0.4908], ["O", 0.929, 0.2386, 0.9346], ["O", 0.3939, 0.341, 0.4895], ["O", 0.5921, 0.3367, 0.6717], ["O", 0.4852, 0.7648, 0.5782], ["Hf", 0.2204, 0.9973, 0.5247], ["O", 0.8752, 0.8698, 0.9872], ["O", 0.551, 0.8568, 0.7078], ["Hf", 0.2662, 0.8247, 0.693], ["O", 0.5258, 0.203, 0.8396], ["Ga", 0.6489, 0.2117, 0.6438], ["O", 0.5657, 0.3464, 0.7767], ["O", 0.8024, 0.0038, 0.927], ["O", 0.5853, 0.7046, 0.7641], ["O", 0.2566, 0.9294, 0.5824], ["O", 0.2496, 0.5155, 0.6126], ["O", 0.3373, 0.3915, 0.7174], ["O", 0.8339, 0.3853, 0.9824], ["Hf", 0.5163, 0.495, 0.926], ["O", 0.8658, 0.0965, 0.5667], ["O", 0.6379, 0.1086, 0.5032], ["O", 0.4093, 0.432, 0.9649], ["O", 0.8809, 0.8983, 0.4979], ["O", 0.9812, 0.1484, 0.6815], ["O", 0.2006, 0.5883, 0.695], ["O", 0.9563, 0.7797, 0.5822], ["O", 0.5485, 0.5295, 0.7142], ["O", 0.9617, 0.4239, 0.8003], ["Hf", 0.8796, 0.1267, 0.8921], ["Hf", 0.7906, 0.35, 0.9236], ["Hf", 0.9042, 0.9335, 0.5603], ["O", 0.0768, 0.9155, 0.5408], ["O", 0.9274, 0.5631, 0.6411], ["Hf", 0.4073, 0.8957, 0.6063], ["O", 0.2238, 0.78, 0.8518], ["O", 0.716, 0.4739, 0.8904], ["O", 0.8073, 0.2276, 0.6454], ["Hf", 0.3907, 0.6269, 0.597], ["O", 0.1415, 0.8132, 0.6462], ["O", 0.1646, 0.3692, 0.6543], ["Hf", 0.8505, 0.3972, 0.6535], ["O", 0.5711, 0.4428, 0.5191], ["O", 0.3182, 0.8915, 0.753], ["Hf", 0.6292, 0.0451, 0.5608], ["O", 0.8528, 0.3174, 0.8583], ["O", 0.6445, 0.0941, 0.9837], ["O", 0.9849, 0.6175, 0.7598], ["O", 0.8424, 0.0981, 0.8321], ["O", 0.4841, 0.9799, 0.5447], ["Ga", 0.5704, 0.2487, 0.893], ["O", 0.43, 0.5226, 0.6481], ["O", 0.1516, 0.6192, 0.4941], ["O", 0.5559, 0.9712, 0.7897], ["O", 0.1535, 0.9938, 0.6892], ["O", 0.3865, 0.7038, 0.7228], ["Hf", 0.3113, 0.5526, 0.7416], ["O", 0.2248, 0.1724, 0.722], ["Ga", 0.6368, 0.9347, 0.6708], ["O", 0.4233, 0.7653, 0.8186], ["Hf", 0.4731, 0.8389, 0.7677], ["Ga", 0.4298, 0.3993, 0.5415], ["O", 0.1489, 0.0138, 0.7931], ["O", 0.9751, 0.6179, 0.8492], ["O", 0.739, 0.0654, 0.7541], ["Ga", 0.1318, 0.1028, 0.9276], ["O", 0.4249, 0.6053, 0.8958], ["O", 0.7478, 0.5129, 0.6823], ["Hf", 0.0732, 0.0919, 0.7355], ["Hf", 0.0623, 0.5856, 0.9086], ["Ga", 0.8924, 0.7542, 0.8327], ["O", 0.318, 0.2035, 0.6418], ["O", 0.6781, 0.0823, 0.6768], ["Hf", 0.1891, 0.8395, 0.795], ["Hf", 0.6317, 0.0124, 0.9267], ["O", 0.1502, 0.5384, 0.955], ["O", 0.7439, 0.8393, 0.6478], ["O", 0.2539, 0.7006, 0.5637], ["O", 0.7645, 0.4942, 0.7674], ["O", 0.3557, 0.9625, 0.665], ["Hf", 0.9509, 0.2484, 0.8113], ["Ga", 0.5394, 0.689, 0.7068], ["O", 0.0411, 0.1746, 0.8551], ["O", 0.1277, 0.098, 0.4875], ["Ga", 0.9131, 0.4844, 0.7461]]}, "structure_after_r2scan": {"lattice_angstrom": [[12.012, 0.0, 0.0], [0.0, 12.012, 0.0], [0.0, 0.0, 32.028]], "sites_fractional": [["In", 0.9971, 0.9909, 0.4584], ["In", 0.2296, 0.2583, 0.4772], ["In", 0.0131, 0.5155, 0.4587], ["In", 0.25, 0.7482, 0.4767], ["In", 0.4753, 0.0018, 0.4772], ["In", 0.7197, 0.2417, 0.4753], ["In", 0.4865, 0.4612, 0.4568], ["In", 0.7462, 0.781, 0.4784], ["P", 0.1258, 0.3724, 0.4194], ["As", 0.3627, 0.1294, 0.4255], ["P", 0.1256, 0.8587, 0.4205], ["As", 0.3784, 0.6285, 0.4253], ["P", 0.6302, 0.3588, 0.4165], ["As", 0.8644, 0.1342, 0.4245], ["P", 0.6122, 0.8819, 0.4284], ["As", 0.8585, 0.6362, 0.4262], ["In", 0.0011, 0.2471, 0.3754], ["In", 0.2447, 0.997, 0.3776], ["In", 0.9974, 0.7443, 0.3751], ["In", 0.2485, 0.5032, 0.376], ["In", 0.4951, 0.2379, 0.3748], ["In", 0.7404, 0.0002, 0.3783], ["In", 0.5066, 0.7518, 0.3771], ["In", 0.7469, 0.5009, 0.3756], ["P", 0.125, 0.125, 0.3282], ["As", 0.375, 0.375, 0.3282], ["P", 0.125, 0.625, 0.3282], ["As", 0.375, 0.875, 0.3282], ["P", 0.625, 0.125, 0.3282], ["As", 0.875, 0.375, 0.3282], ["P", 0.625, 0.625, 0.3282], ["As", 0.875, 0.875, 0.3282], ["In", 0.004, 0.0, 0.2813], ["In", 0.246, 0.25, 0.2813], ["In", 0.004, 0.5, 0.2813], ["In", 0.246, 0.75, 0.2813], ["In", 0.504, 0.0, 0.2813], ["In", 0.746, 0.25, 0.2813], ["In", 0.504, 0.5, 0.2813], ["In", 0.746, 0.75, 0.2813], ["P", 0.125, 0.375, 0.2344], ["As", 0.375, 0.125, 0.2344], ["P", 0.125, 0.875, 0.2344], ["As", 0.375, 0.625, 0.2344], ["P", 0.625, 0.375, 0.2344], ["As", 0.875, 0.125, 0.2344], ["P", 0.625, 0.875, 0.2344], ["As", 0.875, 0.625, 0.2344], ["In", 0.004, 0.25, 0.1875], ["In", 0.246, 0.0, 0.1875], ["In", 0.004, 0.75, 0.1875], ["In", 0.246, 0.5, 0.1875], ["In", 0.504, 0.25, 0.1875], ["In", 0.746, 0.0, 0.1875], ["In", 0.504, 0.75, 0.1875], ["In", 0.746, 0.5, 0.1875], ["P", 0.125, 0.125, 0.1406], ["As", 0.375, 0.375, 0.1406], ["P", 0.125, 0.625, 0.1406], ["As", 0.375, 0.875, 0.1406], ["P", 0.625, 0.125, 0.1406], ["As", 0.875, 0.375, 0.1406], ["P", 0.625, 0.625, 0.1406], ["As", 0.875, 0.875, 0.1406], ["In", 0.0056, 0.0009, 0.094], ["In", 0.2457, 0.2522, 0.0911], ["In", 0.012, 0.4931, 0.0927], ["In", 0.2526, 0.7466, 0.0917], ["In", 0.5022, 0.0009, 0.0926], ["In", 0.7452, 0.2508, 0.095], ["In", 0.4923, 0.5103, 0.0921], ["In", 0.7492, 0.7461, 0.0959], ["P", 0.1293, 0.377, 0.0406], ["As", 0.3913, 0.1396, 0.0417], ["P", 0.1289, 0.8764, 0.0453], ["As", 0.3834, 0.6408, 0.037], ["P", 0.6146, 0.3718, 0.0512], ["As", 0.8838, 0.1368, 0.0484], ["P", 0.6269, 0.8653, 0.0498], ["As", 0.8738, 0.6182, 0.0477], ["In", 0.9839, 0.2689, 0.9939], ["In", 0.2343, 0.0292, 0.0057], ["In", 0.9925, 0.7539, 0.0046], ["In", 0.2689, 0.4906, 0.9929], ["In", 0.5514, 0.24, 0.9926], ["In", 0.7621, 0.9905, 0.0125], ["In", 0.5498, 0.7477, 0.9885], ["In", 0.7259, 0.5028, 0.0065], ["O", 0.032, 0.4356, 0.5162], ["Hf", 0.9364, 0.153, 0.6115], ["O", 0.8217, 0.8506, 0.7874], ["O", 0.1782, 0.4487, 0.7655], ["Hf", 0.0938, 0.5625, 0.7989], ["O", 0.5525, 0.5808, 0.5836], ["Ga", 0.9089, 0.6325, 0.581], ["O", 0.717, 0.1943, 0.8999], ["O", 0.9653, 0.4291, 0.6915], ["O", 0.6717, 0.6851, 0.5253], ["O", 0.5666, 0.9365, 0.6127], ["O", 0.7751, 0.3109, 0.7135], ["Hf", 0.9244, 0.8778, 0.9236], ["Hf", 0.7969, 0.6909, 0.6622], ["O", 0.9419, 0.7707, 0.674], ["O", 0.7967, 0.7071, 0.7253], ["O", 0.776, 0.6415, 0.8214], ["O", 0.3811, 0.3509, 0.5917], ["Hf", 0.7337, 0.9862, 0.8017], ["Hf", 0.6827, 0.5177, 0.5468], ["O", 0.0249, 0.7902, 0.7986], ["Hf", 0.2235, 0.2467, 0.583], ["Ga", 0.3485, 0.0785, 0.9018], ["Ga", 0.9066, 0.3945, 0.5436], ["Hf", 0.1226, 0.803, 0.5793], ["Ga", 0.018, 0.9087, 0.6629], ["Hf", 0.3322, 0.6499, 0.8413], ["Ga", 0.2664, 0.095, 0.6716], ["O", 0.9308, 0.4802, 0.9034], ["O", 0.2153, 0.3631, 0.5378], ["O", 0.2258, 0.6546, 0.7797], ["O", 0.3508, 0.5433, 0.5362], ["Hf", 0.5881, 0.508, 0.6406], ["Hf", 0.9499, 0.7882, 0.7387], ["O", 0.605, 0.6797, 0.6525], ["O", 0.3505, 0.0402, 0.845], ["Hf", 0.4432, 0.3534, 0.8143], ["Hf", 0.6372, 0.7695, 0.5863], ["O", 0.9236, 0.1687, 0.7532], ["O", 0.3844, 0.5092, 0.7994], ["Hf", 0.8448, 0.4949, 0.848], ["O", 0.2887, 0.152, 0.5379], ["O", 0.8534, 0.5431, 0.5403], ["O", 0.7583, 0.6586, 0.5991], ["O", 0.9298, 0.3411, 0.5973], ["O", 0.4927, 0.3821, 0.8737], ["O", 0.4886, 0.127, 0.9181], ["O", 0.1129, 0.1431, 0.9802], ["Hf", 0.8105, 0.1505, 0.7052], ["O", 0.7214, 0.8916, 0.555], ["Ga", 0.7165, 0.6489, 0.7692], ["O", 0.0147, 0.7332, 0.9369], ["Ga", 0.2296, 0.3058, 0.7499], ["O", 0.9606, 0.9798, 0.6162], ["Ga", 0.5001, 0.0528, 0.8305], ["O", 0.5888, 0.1768, 0.5906], ["O", 0.1284, 0.7984, 0.7267], ["O", 0.6112, 0.3376, 0.9412], ["O", 0.2608, 0.0049, 0.9404], ["O", 0.2239, 0.17, 0.889], ["O", 0.8537, 0.8233, 0.8751], ["O", 0.3087, 0.2571, 0.8001], ["O", 0.0143, 0.0127, 0.9079], ["O", 0.0829, 0.1623, 0.5838], ["O", 0.6254, 0.9988, 0.8593], ["O", 0.9613, 0.9531, 0.7191], ["Hf", 0.0915, 0.5205, 0.6432], ["O", 0.1748, 0.5573, 0.857], ["O", 0.3445, 0.7669, 0.6322], ["Hf", 0.3146, 0.4029, 0.6483], ["Hf", 0.1748, 0.531, 0.5411], ["O", 0.7082, 0.4343, 0.6026], ["Hf", 0.638, 0.408, 0.7262], ["O", 0.5802, 0.8723, 0.9453], ["O", 0.0653, 0.6076, 0.583], ["O", 0.6117, 0.5914, 0.9663], ["O", 0.1053, 0.2314, 0.7806], ["O", 0.7743, 0.3573, 0.5183], ["Hf", 0.1939, 0.1415, 0.8251], ["O", 0.3062, 0.914, 0.4895], ["O", 0.9268, 0.2368, 0.9319], ["O", 0.384, 0.3422, 0.4851], ["O", 0.5813, 0.3409, 0.6674], ["O", 0.4715, 0.7725, 0.57], ["Hf", 0.2086, 0.0131, 0.5231], ["O", 0.8716, 0.8705, 0.9836], ["O", 0.5367, 0.8586, 0.7022], ["Hf", 0.2633, 0.8323, 0.6865], ["O", 0.5231, 0.2021, 0.8361], ["Ga", 0.6345, 0.2136, 0.6408], ["O", 0.5568, 0.3461, 0.7723], ["O", 0.8014, 0.0025, 0.9215], ["O", 0.5829, 0.7079, 0.7571], ["O", 0.2437, 0.9336, 0.5786], ["O", 0.2396, 0.5384, 0.6061], ["O", 0.3328, 0.3829, 0.7138], ["O", 0.8311, 0.3852, 0.9795], ["Hf", 0.5151, 0.4965, 0.9224], ["O", 0.8265, 0.0876, 0.5672], ["O", 0.6304, 0.1081, 0.4999], ["O", 0.4079, 0.4345, 0.9611], ["O", 0.8731, 0.8995, 0.4934], ["O", 0.9662, 0.1435, 0.6756], ["O", 0.2068, 0.547, 0.6864], ["O", 0.9469, 0.7809, 0.5763], ["O", 0.5305, 0.5303, 0.7103], ["O", 0.9538, 0.4235, 0.7954], ["Hf", 0.8808, 0.1271, 0.8882], ["Hf", 0.7889, 0.3496, 0.9208], ["Hf", 0.8903, 0.9302, 0.556], ["O", 0.0637, 0.9246, 0.536], ["O", 0.9173, 0.5628, 0.6352], ["Hf", 0.4015, 0.9068, 0.5987], ["O", 0.2267, 0.783, 0.8451], ["O", 0.7145, 0.4734, 0.8873], ["O", 0.7928, 0.2296, 0.6415], ["Hf", 0.3821, 0.6338, 0.5903], ["O", 0.1344, 0.8134, 0.6409], ["O", 0.1511, 0.3688, 0.632], ["Hf", 0.8371, 0.3992, 0.6487], ["O", 0.556, 0.4412, 0.5176], ["O", 0.3159, 0.8926, 0.7483], ["Hf", 0.6334, 0.0494, 0.5584], ["O", 0.853, 0.3172, 0.8556], ["O", 0.6462, 0.0948, 0.9799], ["O", 0.9832, 0.6131, 0.7529], ["O", 0.8375, 0.1, 0.8277], ["O", 0.4792, 0.9884, 0.5433], ["Ga", 0.5692, 0.2486, 0.8897], ["O", 0.4204, 0.5321, 0.6423], ["O", 0.1417, 0.6108, 0.4864], ["O", 0.553, 0.9726, 0.7859], ["O", 0.1481, 0.9961, 0.6844], ["O", 0.3739, 0.7022, 0.7156], ["Hf", 0.3138, 0.5474, 0.7378], ["O", 0.2144, 0.1734, 0.7185], ["Ga", 0.6284, 0.9352, 0.6667], ["O", 0.4277, 0.7594, 0.8131], ["Hf", 0.4712, 0.842, 0.7635], ["Ga", 0.4092, 0.3988, 0.5382], ["O", 0.1425, 0.0122, 0.7883], ["O", 0.9723, 0.6164, 0.8453], ["O", 0.7378, 0.0576, 0.7495], ["Ga", 0.1316, 0.0972, 0.9267], ["O", 0.4241, 0.6053, 0.8914], ["O", 0.7349, 0.5159, 0.6773], ["Hf", 0.0657, 0.0898, 0.7321], ["Hf", 0.0614, 0.5856, 0.9051], ["Ga", 0.8904, 0.7519, 0.8282], ["O", 0.3011, 0.2114, 0.6388], ["O", 0.6651, 0.0846, 0.6737], ["Hf", 0.1868, 0.8377, 0.7887], ["Hf", 0.6317, 0.0125, 0.9233], ["O", 0.1503, 0.5342, 0.9504], ["O", 0.7374, 0.8421, 0.6439], ["O", 0.2376, 0.7145, 0.5489], ["O", 0.7567, 0.4958, 0.7606], ["O", 0.3507, 0.9704, 0.6586], ["Hf", 0.9451, 0.248, 0.8071], ["Ga", 0.5273, 0.6908, 0.7015], ["O", 0.0348, 0.1718, 0.8511], ["O", 0.1182, 0.1069, 0.4829], ["Ga", 0.9072, 0.4815, 0.741]]}, "definitions": "The barrier for holes is the channel's valence edge less the insulator's, and that for electrons is the insulator's conduction edge less the channel's. By our own rule, the glass's valence edge passes over one filled level for every 20 anions, which in oxides usually puts it 0.2 to 0.7 eV under the highest, and with nitrogen can put it further. Its conduction edge passes over up to as many empty levels that are spread over fewer than ten atoms.", "run_times": ["r²SCAN and HSE06 on the channel's crystal in our DFT code (8 atoms): 118 s on 16 vCPUs (AMD EPYC).", "melt, quench and vibrations of the glass with PET-MAD, 6 runs (114 atoms): 1,248 to 3,515 s each on 4 vCPUs (AMD EPYC, Intel Xeon).", "r²SCAN relaxation of the glass in our DFT code, 6 runs (114 atoms): 141 to 385 s each on 16 vCPUs (AMD EPYC).", "levels of the glass in our DFT code, once with HSE06 and twice with dielectric-dependent PBE0, 6 runs (114 atoms): 635 to 1,113 s each on 16 vCPUs (AMD EPYC, Intel Xeon).", "melt and quench of the insulator on the channel with PET-MAD, 10 runs (251 atoms): 736 to 4,495 s each on 16 vCPUs (AMD EPYC, Intel Xeon).", "r²SCAN relaxation of the stack in our DFT code, 10 runs (251 atoms): 392 to 1,135 s each on 16 vCPUs (AMD EPYC, Intel Xeon)."]}